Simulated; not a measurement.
{"formula": "ZnInON", "space_group": "Pmc2_1", "property": "surface energy and band edges", "of": {"face": "(0 0 1)", "terminations": ["half a plane of N, with ZnIn at 2.00 Å beneath it as cut", "half a plane of N, with O at 0.12 Å beneath it as cut"]}, "method": {"name": "r²SCAN on a slab", "program": "dft"}, "notes": ["The cut leaves half of one plane on each side, and a face that ends in a whole plane can have very different values.", "The slab's two sides differ, so its energy and stress are their means, and any pair of numbers is in the order of the terminations.", "The slab is bare and stoichiometric. A learned potential (PET-OMat) chose its cut.", "The remaining notes are on the crystal's structure and ground state.", "The gap of an oxide of Zn, Cd, In or tetravalent Sn in r²SCAN is often half the real one."], "caution": "Some of these results are doubtful; see the notes after them.", "values": {"mean_surface_energy_J_per_m2": null, "ionisation_energy_eV": null, "electron_affinity_eV": null}, "structure": {"cell": {"a": 3.48, "b": 5.803, "c": 5.474}, "sites": [["Zn", "2a", 0, 0.1532, 0], ["In", "2b", 0.5, 0.3176, 0.4899], ["O", "2b", 0.5, 0.3267, 0.8824], ["N", "2a", 0, 0.1616, 0.3601]], "relaxed_in": "r²SCAN", "starting_structure": "a calculated one from the Open Quantum Materials Database", "slab": {"atoms": 64, "thickness_A": 21.9, "surface_cell": {"a": 6.77, "b": 6.77, "gamma": 61.9}}}, "ground_state": {"method": "r²SCAN", "program": "dft", "energy_above_hull_meV_per_atom": 58, "magnetic_order": "none"}, "notes_on_the_results": {"notes": ["As cut, the slab seems to have an electric field inside, from a polar cut or from charge that passes between its sides, and it wasn't relaxed. Another termination of this face needn't have one. Such a field tilts a slab's levels, and makes its energy depend on its thickness. So its figures are unreliable, and none is given as a value.", "The cut breaks 5.0 In–N (2.09 Å), 5.0 In–O (2.15 Å) and 5.0 Zn–N (1.97 to 1.98 Å) bonds per nm², for the two new faces together."], "on_the_method": {"known_error": "None applies, since it gives no value."}}, "run_times": {"this_property": ["The learned potential PET-OMat, first guess at the structure, which DFT may not use (8 atoms): 7 s on 4 vCPUs (AMD EPYC).", "The learned potential PET-OMat, screening and relaxations of candidate slabs, 4 runs (at most 128 atoms): from 35 s (1 face) to 5.0 min (13 faces) on 16 vCPUs, summing to 7.0 min.", "r²SCAN relaxation in a fixed cell, 7 runs (cell with vacuum): from 13 s (24 atoms, 35 k-points, 4 steps) to 2.0 min (80 atoms, 30 k-points, 5 steps) on 16 vCPUs (Intel Xeon), summing to 7.1 min.", "r²SCAN single point, 9 runs: from 13 s (8 atoms, 315 k-points) to 63 s (24 atoms, 54 k-points, cell with vacuum) on 4 vCPUs (Intel Xeon), summing to 4.4 min.", "r²SCAN single point, 20 runs: from 15 s (32 atoms, 54 k-points, cell with vacuum) to 6.0 min (80 atoms, 56 k-points, cell with vacuum) on 16 vCPUs (Intel Xeon), summing to 30 min.", "r²SCAN single point with band energies, 3 runs (cell with vacuum): from 47 s (32 atoms, 54 k-points, bands at 37 k-points) to 3.1 min (80 atoms, 56 k-points, bands at 16 k-points) on 16 vCPUs (Intel Xeon), summing to 4.7 min.", "r²SCAN single point with band energies, 2 runs (8 atoms, bands at 1 k-point): 9 s (160 k-points) and 14 s (250 k-points) on 4 vCPUs (Intel Xeon).", "HSE06 single point with band energies (8 atoms, 160 k-points, bands at 2 k-points): 25 s on 16 vCPUs (Intel Xeon).", "HSE06 single point, 3 runs (cell with vacuum): from 30 s (24 atoms, 15 k-points) to 2.4 min (48 atoms, 9 k-points) on 16 vCPUs (Intel Xeon), summing to 4.8 min.", "Together these used 15 vCPU-hours.", "These runs were for 7 cuts of its faces together."]}}